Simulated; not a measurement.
{"formula": "ZrPd3Si3", "space_group": "Cmcm", "property": "Bader charges", "method": {"name": "r²SCAN, with Bader's analysis of the density", "program": "our DFT code", "known_error": "In our tests on over 100 crystals, our DFT code's and VASP's mean charges of an element differed by 0.01 e in the median, and by about 0.3 e at most, in perchlorates, where our DFT code's match a calculation with all the electrons."}, "notes": ["Sites are numbered by element in the order of the structure's list, and are given only where an element's atoms differ by 0.05 e or more.", "A Bader charge is not an oxidation state: in a salt it's usually smaller, and in an alloy it also counts how the atoms share the space.", "Our own script averages the atoms' charges, and gives any maximum of the density on a bond between two like atoms of a non-metal or metalloid to those atoms.", "Electrons between the atoms, as in an electride, count as an atom's unless the density has a maximum there."], "structure": {"cell": {"a": 3.807, "b": 15.622, "c": 7.092}, "sites": [["Zr", "4c", 0, 0.0101, 0.25], ["Pd", "4c", 0, 0.66, 0.25], ["Pd", "8f", 0, 0.1761, 0.5531], ["Si", "4c", 0, 0.262, 0.25], ["Si", "8f", 0, 0.4263, 0.03]], "relaxed_in": "r²SCAN", "starting_structure": "a measured one from the Crystallography Open Database"}, "values": {"mean_charges_e": {"Zr": 1.56, "Pd": -0.6, "Si": 0.08}, "charges_of_unlike_sites_e": {"Pd1": -0.73, "Pd2": -0.54, "Si1": 0.62, "Si2": -0.19}, "mean_basin_volumes_Å3": {"Zr": 13.9, "Pd": 16.6, "Si": 13.9}}, "ground_state": {"method": "r²SCAN", "program": "our DFT code", "energy_above_hull_meV_per_atom": 6, "magnetic_order": "none"}, "run_times": {"this_property": ["Our DFT code, r²SCAN single point with Bader charges (14 atoms, 525 k-points): 15 s on 16 vCPUs (AMD EPYC)."]}}